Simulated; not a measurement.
{"series": "Core levels of the products of the adsorption of trimethylsilyl compounds, Me3SiX, on bare AlN(10-10)", "what_changes": "the group X", "about": "These values are gathered from the members' own records, and the series may have further members that aren't given here. A pair of members is compared in the methods that have both. The methods disagree on it if two put it in opposite orders, each by more than any stated margin, and it's otherwise too close to tell if one is within that margin. Signs are counted likewise. A percentage is null where the mean size is within the margin. Agreement between methods doesn't show that they're right.", "quantities": [{"quantity": "Si 2p3/2 binding energy from the clean face's vacuum level, in eV", "methods_and_checks": ["Plane-wave PAW DFT in VASP 6.6.1, as the difference of total energies with and without a core hole, corrected on a surface for the hole's periodic images. Each functional takes the same structure, which r²SCAN+rVV10 in our DFT code relaxed, mostly from a learned potential's proposal. Each element's binding energies are tied to one measured line, so the functionals' agreement on their size shows little, and it's their changes between members that test them. The runs have a frozen core, and on our test molecules r²SCAN's 2p shifts of Al, Si, P and S were on average 6 to 7% larger than all-electron PySCF's, by up to 0.6 eV, and some metals' were off by as large a share or more. A small shift whose initial- and final-state parts nearly cancel can be off by a larger one. A member with unlike atoms of an element gives the sort that its note names. Unless the quantity names an element, that atom can be of another element from one member to the next, as the one that binds comes first. Outside metals each face has its own zero, its vacuum level, so a change of binding energy between faces includes that of their potentials, and spectra wouldn't show it as it stands. Members can differ in their site and coverage, and their own records have the known errors."], "members": [{"member": "SiHMe3", "note": "2p3/2 of Si in C2H7Si, bonded to H and 2 C, and to N of the surface; its sort is unchecked against measurements", "r²SCAN": 106.13, "HSE06": 106.17, "PBEsol": 106.08}, {"member": "SiMe4", "note": "2p3/2 of Si in C3H9Si, bonded to 3 C, and to N of the surface; its sort is unchecked against measurements", "r²SCAN": 105.85, "HSE06": 105.84, "PBEsol": 105.82}, {"member": "SiMe3Cl", "note": "2p3/2 of Si in C3H9Si, bonded to 3 C, and to N of the surface; its sort is unchecked against measurements", "r²SCAN": 105.84, "HSE06": 105.83, "PBEsol": 105.82}, {"member": "SiMe3(NMe2)", "note": "2p3/2 of Si in C4H12NSi, bonded to 2 C and N, and to N of the surface; its sort is unchecked against measurements", "r²SCAN": 106.3, "HSE06": 106.31, "PBEsol": 106.25}, {"member": "SiMe3(NHSiMe3)", "note": "2p3/2 of Si in C5H16NSi2, bonded to N and 2 C, and to N of the surface; its sort is unchecked against measurements", "r²SCAN": 106.26, "HSE06": 106.27, "PBEsol": 106.21}], "agreement": {"margin": 0.1, "all methods": {"on_each_member's_sign": {"agree": 5, "disagree": 0}, "on_each_pair's_order": {"agree": 7, "disagree": 0, "too_close_to_tell": 3}}, "HSE06 against r²SCAN": {"on_each_member's_sign": {"agree": 5, "disagree": 0}, "on_each_pair's_order": {"agree": 7, "disagree": 0, "too_close_to_tell": 3}, "mean_difference": 0.008, "mean_absolute_difference_as_percent_of_the_mean_size": 0.0, "mean_absolute_difference_in_changes_between_members_as_percent_of_their_mean_size": 9.0}, "PBEsol against r²SCAN": {"on_each_member's_sign": {"agree": 5, "disagree": 0}, "on_each_pair's_order": {"agree": 8, "disagree": 0, "too_close_to_tell": 2}, "mean_difference": -0.04, "mean_absolute_difference_as_percent_of_the_mean_size": 0.0, "mean_absolute_difference_in_changes_between_members_as_percent_of_their_mean_size": 6.0}}}, {"quantity": "shift of the named atom's line from the free molecule's, in eV", "methods_and_checks": ["Plane-wave PAW DFT in VASP 6.6.1, as the difference of total energies with and without a core hole, corrected on a surface for the hole's periodic images. Each functional takes the same structure, which r²SCAN+rVV10 in our DFT code relaxed, mostly from a learned potential's proposal. Each element's binding energies are tied to one measured line, so the functionals' agreement on their size shows little, and it's their changes between members that test them. The runs have a frozen core, and on our test molecules r²SCAN's 2p shifts of Al, Si, P and S were on average 6 to 7% larger than all-electron PySCF's, by up to 0.6 eV, and some metals' were off by as large a share or more. A small shift whose initial- and final-state parts nearly cancel can be off by a larger one. A member with unlike atoms of an element gives the sort that its note names. Unless the quantity names an element, that atom can be of another element from one member to the next, as the one that binds comes first. Outside metals each face has its own zero, its vacuum level, so a change of binding energy between faces includes that of their potentials, and spectra wouldn't show it as it stands. Members can differ in their site and coverage, and their own records have the known errors."], "members": [{"member": "SiHMe3", "note": "2p3/2 of Si in C2H7Si, bonded to H and 2 C, and to N of the surface; counted from free SiHMe3's Si bonded to H and 3 C; its sort is unchecked against measurements", "r²SCAN": 0.16, "HSE06": 0.18, "PBEsol": 0.09}, {"member": "SiMe4", "note": "2p3/2 of Si in C3H9Si, bonded to 3 C, and to N of the surface; counted from free SiMe4's Si bonded to 4 C; its sort is unchecked against measurements", "r²SCAN": 0.15, "HSE06": 0.12, "PBEsol": 0.09}, {"member": "SiMe3Cl", "note": "2p3/2 of Si in C3H9Si, bonded to 3 C, and to N of the surface; counted from free SiMe3Cl's Si bonded to 3 C and Cl; its sort is unchecked against measurements", "r²SCAN": -1.07, "HSE06": -1.11, "PBEsol": -1.08}, {"member": "SiMe3(NMe2)", "note": "2p3/2 of Si in C4H12NSi, bonded to 2 C and N, and to N of the surface; counted from free SiMe3(NMe2)'s Si bonded to N and 3 C; its sort is unchecked against measurements", "r²SCAN": 0.44, "HSE06": 0.43, "PBEsol": 0.39}, {"member": "SiMe3(NHSiMe3)", "note": "2p3/2 of Si in C5H16NSi2, bonded to N and 2 C, and to N of the surface; counted from free SiMe3(NHSiMe3)'s Si bonded to N and 3 C; its sort is unchecked against measurements", "r²SCAN": 0.37, "HSE06": 0.36, "PBEsol": 0.33}], "agreement": {"margin": 0.1, "all methods": {"on_each_member's_sign": {"agree": 3, "disagree": 0, "too_close_to_tell": 2}, "on_each_pair's_order": {"agree": 8, "disagree": 0, "too_close_to_tell": 2}}, "HSE06 against r²SCAN": {"on_each_member's_sign": {"agree": 5, "disagree": 0}, "on_each_pair's_order": {"agree": 8, "disagree": 0, "too_close_to_tell": 2}, "mean_difference": -0.014, "mean_absolute_difference_as_percent_of_the_mean_size": 5.0, "mean_absolute_difference_in_changes_between_members_as_percent_of_their_mean_size": 4.3}, "PBEsol against r²SCAN": {"on_each_member's_sign": {"agree": 3, "disagree": 0, "too_close_to_tell": 2}, "on_each_pair's_order": {"agree": 8, "disagree": 0, "too_close_to_tell": 2}, "mean_difference": -0.046, "mean_absolute_difference_as_percent_of_the_mean_size": 10.5, "mean_absolute_difference_in_changes_between_members_as_percent_of_their_mean_size": 4.3}}}, {"quantity": "C 1s binding energy from the clean face's vacuum level, in eV", "methods_and_checks": ["Plane-wave PAW DFT in VASP 6.6.1, as the difference of total energies with and without a core hole, corrected on a surface for the hole's periodic images. Each functional takes the same structure, which r²SCAN+rVV10 in our DFT code relaxed, mostly from a learned potential's proposal. Each element's binding energies are tied to one measured line, so the functionals' agreement on their size shows little, and it's their changes between members that test them. The runs have a frozen core, and on our test molecules r²SCAN's 2p shifts of Al, Si, P and S were on average 6 to 7% larger than all-electron PySCF's, by up to 0.6 eV, and some metals' were off by as large a share or more. A small shift whose initial- and final-state parts nearly cancel can be off by a larger one. A member with unlike atoms of an element gives the sort that its note names. Unless the quantity names an element, that atom can be of another element from one member to the next, as the one that binds comes first. Outside metals each face has its own zero, its vacuum level, so a change of binding energy between faces includes that of their potentials, and spectra wouldn't show it as it stands. Members can differ in their site and coverage, and their own records have the known errors."], "members": [{"member": "SiHMe3", "note": "1s of C in CH3, bonded to 3 H, and to Al of the surface; its sort is unchecked against measurements", "r²SCAN": 287.97, "HSE06": 287.97, "PBEsol": 288.08}, {"member": "SiMe4", "note": "1s of C in CH3, bonded to 3 H, and to Al of the surface; its sort is unchecked against measurements", "r²SCAN": 287.82, "HSE06": 287.82, "PBEsol": 287.94}, {"member": "SiMe3Cl", "note": "1s of C in C3H9Si, bonded to 3 H and Si, and to Al of the surface; its sort is unchecked against measurements", "r²SCAN": 289.75, "HSE06": 289.75, "PBEsol": 289.77}, {"member": "SiMe3(NMe2)", "note": "1s of C in CH3, bonded to 3 H, and to Al of the surface; its sort is unchecked against measurements", "r²SCAN": 288.02, "HSE06": 288.03, "PBEsol": 288.13}, {"member": "SiMe3(NHSiMe3)", "note": "1s of C in CH3, bonded to 3 H, and to Al of the surface; its sort is unchecked against measurements", "r²SCAN": 287.86, "HSE06": 287.86, "PBEsol": 287.99}], "agreement": {"margin": 0.1, "all methods": {"on_each_member's_sign": {"agree": 5, "disagree": 0}, "on_each_pair's_order": {"agree": 7, "disagree": 0, "too_close_to_tell": 3}}, "HSE06 against r²SCAN": {"on_each_member's_sign": {"agree": 5, "disagree": 0}, "on_each_pair's_order": {"agree": 8, "disagree": 0, "too_close_to_tell": 2}, "mean_difference": 0.002, "mean_absolute_difference_as_percent_of_the_mean_size": 0.0, "mean_absolute_difference_in_changes_between_members_as_percent_of_their_mean_size": 0.5}, "PBEsol against r²SCAN": {"on_each_member's_sign": {"agree": 5, "disagree": 0}, "on_each_pair's_order": {"agree": 7, "disagree": 0, "too_close_to_tell": 3}, "mean_difference": 0.098, "mean_absolute_difference_as_percent_of_the_mean_size": 0.0, "mean_absolute_difference_in_changes_between_members_as_percent_of_their_mean_size": 5.7}}}, {"quantity": "shift from the substrate's own line, of a surface atom that the species has changed, in eV", "methods_and_checks": ["Plane-wave PAW DFT in VASP 6.6.1, as the difference of total energies with and without a core hole, corrected on a surface for the hole's periodic images. Each functional takes the same structure, which r²SCAN+rVV10 in our DFT code relaxed, mostly from a learned potential's proposal. Each element's binding energies are tied to one measured line, so the functionals' agreement on their size shows little, and it's their changes between members that test them. The runs have a frozen core, and on our test molecules r²SCAN's 2p shifts of Al, Si, P and S were on average 6 to 7% larger than all-electron PySCF's, by up to 0.6 eV, and some metals' were off by as large a share or more. A small shift whose initial- and final-state parts nearly cancel can be off by a larger one. A member with unlike atoms of an element gives the sort that its note names. Unless the quantity names an element, that atom can be of another element from one member to the next, as the one that binds comes first. Outside metals each face has its own zero, its vacuum level, so a change of binding energy between faces includes that of their potentials, and spectra wouldn't show it as it stands. Members can differ in their site and coverage, and their own records have the known errors."], "members": [{"member": "SiHMe3", "note": "2p3/2 of surface Al bonded to 3 N, and to C of the species; its sort is unchecked against measurements", "r²SCAN": 0.38, "HSE06": 0.4, "PBEsol": 0.36}, {"member": "SiMe4", "note": "2p3/2 of surface Al bonded to 3 N, and to C of the species; the mean of 1 at 0.32 and 1 at 0.70 in r²SCAN; its sort is unchecked against measurements", "r²SCAN": 0.51, "HSE06": 0.54, "PBEsol": 0.47}, {"member": "SiMe3Cl", "note": "2p3/2 of surface Al bonded to 3 N, and to Cl of the species; its sort is unchecked against measurements", "r²SCAN": 1.07, "HSE06": 1.09, "PBEsol": 0.99}, {"member": "SiMe3(NMe2)", "note": "2p3/2 of surface Al bonded to 3 N, and to C of the species; its sort is unchecked against measurements", "r²SCAN": 0.44, "HSE06": 0.46, "PBEsol": 0.41}, {"member": "SiMe3(NHSiMe3)", "note": "2p3/2 of surface Al bonded to 3 N, and to N of the species; its sort is unchecked against measurements", "r²SCAN": 0.3, "HSE06": 0.32, "PBEsol": 0.28}], "agreement": {"margin": 0.1, "all methods": {"on_each_member's_sign": {"agree": 5, "disagree": 0}, "on_each_pair's_order": {"agree": 7, "disagree": 0, "too_close_to_tell": 3}}, "HSE06 against r²SCAN": {"on_each_member's_sign": {"agree": 5, "disagree": 0}, "on_each_pair's_order": {"agree": 7, "disagree": 0, "too_close_to_tell": 3}, "mean_difference": 0.022, "mean_absolute_difference_as_percent_of_the_mean_size": 4.1, "mean_absolute_difference_in_changes_between_members_as_percent_of_their_mean_size": 1.2}, "PBEsol against r²SCAN": {"on_each_member's_sign": {"agree": 5, "disagree": 0}, "on_each_pair's_order": {"agree": 7, "disagree": 0, "too_close_to_tell": 3}, "mean_difference": -0.038, "mean_absolute_difference_as_percent_of_the_mean_size": 7.0, "mean_absolute_difference_in_changes_between_members_as_percent_of_their_mean_size": 8.4}}}, {"quantity": "N 1s binding energy from the clean face's vacuum level, in eV", "methods_and_checks": ["Plane-wave PAW DFT in VASP 6.6.1, as the difference of total energies with and without a core hole, corrected on a surface for the hole's periodic images. Each functional takes the same structure, which r²SCAN+rVV10 in our DFT code relaxed, mostly from a learned potential's proposal. Each element's binding energies are tied to one measured line, so the functionals' agreement on their size shows little, and it's their changes between members that test them. The runs have a frozen core, and on our test molecules r²SCAN's 2p shifts of Al, Si, P and S were on average 6 to 7% larger than all-electron PySCF's, by up to 0.6 eV, and some metals' were off by as large a share or more. A small shift whose initial- and final-state parts nearly cancel can be off by a larger one. A member with unlike atoms of an element gives the sort that its note names. Unless the quantity names an element, that atom can be of another element from one member to the next, as the one that binds comes first. Outside metals each face has its own zero, its vacuum level, so a change of binding energy between faces includes that of their potentials, and spectra wouldn't show it as it stands. Members can differ in their site and coverage, and their own records have the known errors."], "members": [{"member": "SiMe3(NMe2)", "note": "1s of N in C4H12NSi, bonded to 2 C and Si, and to Al of the surface; its sort is unchecked against measurements", "r²SCAN": 404.77, "HSE06": 404.81, "PBEsol": 404.88}, {"member": "SiMe3(NHSiMe3)", "note": "1s of N in C5H16NSi2, bonded to H and 2 Si, and to Al of the surface; its sort is unchecked against measurements", "r²SCAN": 403.98, "HSE06": 404.01, "PBEsol": 404.01}], "agreement": {"margin": 0.1, "all methods": {"on_each_member's_sign": {"agree": 2, "disagree": 0}, "on_each_pair's_order": {"agree": 1, "disagree": 0}}, "HSE06 against r²SCAN": {"on_each_member's_sign": {"agree": 2, "disagree": 0}, "on_each_pair's_order": {"agree": 1, "disagree": 0}, "mean_difference": 0.035, "mean_absolute_difference_as_percent_of_the_mean_size": 0.0, "mean_absolute_difference_in_changes_between_members_as_percent_of_their_mean_size": 1.3}, "PBEsol against r²SCAN": {"on_each_member's_sign": {"agree": 2, "disagree": 0}, "on_each_pair's_order": {"agree": 1, "disagree": 0}, "mean_difference": 0.07, "mean_absolute_difference_as_percent_of_the_mean_size": 0.0, "mean_absolute_difference_in_changes_between_members_as_percent_of_their_mean_size": 10.1}}}]}